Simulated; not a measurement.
{"material": "amorphous Sn₄₄In₂₃Zn₂₂Ga₁₁ oxide", "family": "amorphous oxide semiconductors", "design": {"base": "Sn", "second": "Ga", "second_percent": 11, "third": "Zn", "third_percent": 22, "fourth": "In", "fourth_percent": 23}, "nominal_atomic_percent": {"Ga": 4.21, "In": 8.81, "O": 61.69, "Sn": 16.86, "Zn": 8.43}, "method": "One cell of this glass, which learned potentials quenched from the melt and DFT then relaxed. One cell's values scatter about the glass's. Springs kept the hot anions from pairing. So fast a quench leaves more disorder than a real glass has, and the composition may really crystallise or unmix. VASP then calculated the cells in r²SCAN+rVV10 at one k-point, without spin. A cell counts as relaxed if no force is over 0.15 eV/Å. A learned potential proposes how the ions follow a strain or a field, and directions in which it slides are pinned. That can leave one cell's modulus a fifth too high. The moduli are Voigt's averages, an upper bound. Neighbours are counted within 1.32 times the cation's usual distance to its three nearest anions, and their means are over the cations. The mean bond length averages each kind of bond's median. The formation energy is from the elements' crystals and molecules, whose runs had their own cutoff and k-meshes, with no correction. The electrons' responses are plain r²SCAN's. ε∞ is from our DFT code, by perturbation theory on a 3×3×3 mesh, with the cells as VASP had relaxed them. The ions' part of κ is VASP's, with Born charges from a finite field at one k-point. The spectrum is VASP's, of independent electrons on a 3×3×3 mesh, with the empty bands raised by HSE06's shift. Tauc's line is fitted where α is 30,000 to 200,000 per cm, and no gap is given where it ends well below the cells' lowest transitions. The index is at 633 nm, from our DFT code's ε∞, with that spectrum's dispersion.", "check_against_measurements": {"summary": "Against measurements on dense films and bulk glasses of oxides and oxynitrides, this method's mean error, and its root-mean-square error in a change, were: density 1% low and 5% (45 cases); Young's modulus 18% low and 21% (29 cases); index 1% high and 3% (34 cases); dielectric constant κ 3% low and 37% (76 cases); Tauc gap 13% low and 23% (31 cases, and 1 with no value). Over amorphous materials of all sorts, they were 1% high and 2% for 50 bond lengths, and 1% high and 13% for 53 coordination numbers. No formation energy or thermal conductivity was compared. Those cases had ε∞ from VASP's finite field at one k-point, so the index and κ with our DFT code's ε∞ haven't been compared with measurements.", "properties": {"density": {"bar": "met", "least_change_taken_as_resolved": "12%"}, "Young's modulus": {"bar": "missed, with an error in a change of 21% (23% among films), against a bar of 11% and 64% for predicting no change", "least_change_taken_as_resolved": "26%"}, "refractive index": {"bar": "missed, with an error in a change of 4.1% among films, against a bar of 3.5% and 19% for predicting no change", "least_change_taken_as_resolved": "7%"}, "dielectric constant κ": {"bar": "missed, with an error in a change of 37% (45% among films), against a bar of 15% and 90% for predicting no change", "least_change_taken_as_resolved": "57%"}, "mean bond length": {"bar": "missed, with an error in a change of 2.7% among films, against a bar of 2% and 22% for predicting no change", "least_change_taken_as_resolved": "4%"}, "mean coordination number": {"bar": "missed, with an error in a change of 13% (15% among films), against a bar of 10% and 69% for predicting no change", "least_change_taken_as_resolved": "17%"}}}, "atoms_in_the_cell": {"Ga": 5, "In": 9, "O": 63, "Sn": 17, "Zn": 8}, "density_g_per_cm3": 6.469, "youngs_modulus_gpa": 126.923, "mean_coordination": 5.359, "mean_bond_length_angstrom": 2.06, "formation_energy_ev_per_atom": -1.775, "static_dielectric_constant": 15.45, "refractive_index": 2.122, "bulk_modulus_gpa": 118.214, "shear_modulus_gpa": 48.038, "electronic_dielectric_constant": 4.281, "hse06_gap_between_levels_at_gamma_ev": 2.278, "failures": [], "structure_from_the_learned_potential": {"cubic_cell_side_angstrom": 10.823, "positions_angstrom": {"Ga": [[6.658, 10.458, 1.294], [8.961, 0.07, 3.422], [8.281, 5.838, 0.224], [9.67, 2.0, 5.403], [1.958, 9.486, 9.342]], "In": [[3.719, 0.186, 2.629], [1.973, 9.56, 5.372], [0.986, 9.435, 1.837], [5.58, 6.354, 8.942], [6.435, 1.788, 3.842], [4.03, 3.922, 3.998], [10.468, 7.225, 4.876], [8.587, 2.734, 1.359], [3.601, 1.155, 6.368]], "O": [[5.037, 2.466, 5.373], [7.783, 0.911, 2.149], [2.537, 9.291, 3.27], [5.667, 10.694, 3.262], [2.609, 2.714, 7.478], [8.355, 10.2, 7.894], [9.724, 4.728, 0.924], [3.906, 9.333, 9.076], [9.905, 1.221, 7.05], [1.991, 5.369, 7.785], [7.53, 3.441, 3.01], [8.315, 6.695, 5.035], [6.173, 4.951, 5.026], [8.263, 9.241, 3.714], [9.69, 8.075, 8.284], [10.479, 5.915, 6.685], [1.945, 7.384, 5.047], [8.919, 5.104, 9.369], [1.584, 0.079, 7.064], [7.392, 2.982, 7.747], [6.41, 6.041, 0.078], [4.674, 2.326, 2.585], [3.362, 4.54, 0.31], [10.523, 0.673, 4.138], [1.696, 8.456, 0.098], [5.245, 0.546, 7.936], [5.531, 7.481, 3.939], [10.204, 5.328, 3.85], [5.064, 4.981, 2.453], [3.961, 7.451, 1.595], [6.804, 8.613, 1.534], [1.702, 6.188, 2.057], [1.795, 0.617, 1.843], [2.391, 0.417, 9.873], [4.955, 0.066, 0.758], [1.577, 8.307, 7.938], [8.916, 7.616, 0.078], [0.073, 10.426, 9.307], [10.52, 2.792, 2.343], [0.784, 5.82, 10.102], [9.527, 2.226, 10.386], [2.147, 3.554, 2.92], [6.62, 8.846, 6.156], [1.487, 3.053, 9.808], [8.724, 3.729, 5.582], [8.079, 1.071, 4.896], [10.706, 9.143, 5.663], [2.858, 4.766, 5.432], [10.519, 3.674, 7.874], [0.496, 2.885, 5.098], [9.828, 10.116, 1.573], [4.496, 2.465, 10.041], [10.597, 7.912, 2.839], [3.559, 6.373, 9.436], [7.77, 10.454, 10.545], [3.989, 9.921, 5.939], [7.157, 5.88, 7.437], [6.802, 3.305, 0.292], [4.998, 4.355, 8.287], [4.731, 7.15, 6.968], [7.87, 6.277, 2.279], [6.342, 8.314, 8.913], [2.697, 0.993, 4.441]], "Sn": [[8.169, 4.979, 4.022], [5.118, 9.227, 7.453], [5.819, 6.843, 1.989], [3.134, 4.101, 9.125], [4.333, 0.427, 9.755], [2.608, 6.607, 0.318], [1.27, 4.011, 6.487], [10.546, 3.937, 9.941], [8.169, 8.851, 9.382], [10.369, 10.068, 7.378], [6.408, 6.86, 5.744], [0.43, 6.788, 8.38], [8.802, 8.252, 2.045], [4.951, 3.548, 1.027], [8.779, 4.678, 7.357], [0.501, 4.66, 2.394], [1.178, 1.807, 3.361]], "Zn": [[6.304, 3.074, 9.292], [9.692, 0.306, 10.683], [5.891, 3.765, 6.582], [3.018, 6.506, 6.405], [1.267, 1.416, 8.612], [6.365, 9.302, 4.301], [7.993, 1.185, 7.615], [2.902, 7.358, 3.319]]}}, "structure_relaxed_by_dft": {"cubic_cell_side_angstrom": 10.817, "positions_angstrom": {"Ga": [[6.643, 10.447, 1.306], [8.943, 0.051, 3.44], [8.274, 5.827, 0.226], [9.685, 2.012, 5.411], [1.958, 9.492, 9.318]], "In": [[3.706, 0.193, 2.62], [1.969, 9.547, 5.373], [0.978, 9.427, 1.835], [5.578, 6.344, 8.941], [6.417, 1.785, 3.859], [4.03, 3.929, 3.996], [10.46, 7.225, 4.885], [8.59, 2.728, 1.372], [3.583, 1.16, 6.365]], "O": [[5.017, 2.464, 5.378], [7.771, 0.912, 2.183], [2.534, 9.288, 3.268], [5.648, 10.692, 3.265], [2.613, 2.722, 7.478], [8.329, 10.175, 7.863], [9.724, 4.729, 0.934], [3.915, 9.338, 9.056], [9.874, 1.231, 7.058], [1.997, 5.369, 7.797], [7.541, 3.416, 3.032], [8.31, 6.694, 5.027], [6.174, 4.937, 5.022], [8.25, 9.217, 3.728], [9.71, 8.085, 8.298], [10.474, 5.904, 6.688], [1.937, 7.379, 5.051], [8.906, 5.082, 9.368], [1.578, 0.08, 7.057], [7.383, 2.962, 7.706], [6.397, 6.03, 0.083], [4.673, 2.324, 2.578], [3.382, 4.55, 0.301], [10.483, 0.711, 4.14], [1.696, 8.464, 0.089], [5.299, 0.541, 7.92], [5.507, 7.455, 3.939], [10.21, 5.327, 3.854], [5.072, 4.975, 2.451], [3.968, 7.457, 1.581], [6.796, 8.604, 1.561], [1.714, 6.191, 2.051], [1.775, 0.621, 1.837], [2.409, 0.434, 9.846], [4.935, 0.048, 0.758], [1.605, 8.288, 7.909], [8.901, 7.616, 0.079], [0.08, 10.426, 9.294], [10.514, 2.802, 2.359], [0.774, 5.829, 10.104], [9.539, 2.227, 10.404], [2.154, 3.563, 2.92], [6.616, 8.836, 6.135], [1.499, 3.062, 9.828], [8.75, 3.73, 5.57], [8.019, 1.058, 5.0], [10.685, 9.155, 5.648], [2.866, 4.784, 5.43], [10.529, 3.664, 7.875], [0.528, 2.885, 5.104], [9.808, 10.11, 1.583], [4.522, 2.453, 10.036], [10.594, 7.898, 2.838], [3.56, 6.394, 9.422], [7.754, 10.444, 10.547], [3.981, 9.921, 5.947], [7.167, 5.881, 7.437], [6.818, 3.309, 0.3], [5.004, 4.35, 8.294], [4.736, 7.147, 6.968], [7.869, 6.264, 2.281], [6.344, 8.3, 8.908], [2.687, 0.991, 4.433]], "Sn": [[8.173, 4.974, 4.021], [5.131, 9.222, 7.443], [5.814, 6.831, 1.985], [3.142, 4.097, 9.12], [4.351, 0.426, 9.739], [2.613, 6.617, 0.309], [1.279, 4.028, 6.485], [10.544, 3.931, 9.94], [8.165, 8.852, 9.371], [10.343, 10.085, 7.366], [6.406, 6.845, 5.743], [0.436, 6.791, 8.376], [8.798, 8.238, 2.049], [4.959, 3.546, 1.02], [8.767, 4.644, 7.363], [0.51, 4.669, 2.394], [1.179, 1.818, 3.357]], "Zn": [[6.348, 3.046, 9.283], [9.678, 0.305, 10.665], [5.867, 3.766, 6.588], [3.01, 6.528, 6.432], [1.248, 1.434, 8.615], [6.332, 9.28, 4.28], [7.85, 1.109, 7.315], [2.914, 7.354, 3.321]]}}, "run_times": ["r²SCAN response to a field in our DFT code, 4 runs (99 to 102 atoms): 28 to 30 s each on one H100."]}